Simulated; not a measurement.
{"fragment": "SiI3CH3", "formula": "SiCH3I3", "face": "ScSi(010)", "about": "Part of a network of reactions for the thermal atomic layer deposition of ScSi on itself. The slab was cut from the crystal at rev-vdW-DF2's lattice (a = 3.975, b = 9.870, c = 3.658 Å), and is 7.6 Å thick, with its lowest 50% of atoms held and Sc and Si outermost. In rev-vdW-DF2 it had the lowest surface energy of 26 endings of 9 low-index faces that aren't polar, each in its smallest cell, at chemical potentials midway between those of the film's equilibria with its two neighbouring solids. In rev-vdW-DF2's tests of this slab with Cl, CO and an adatom, a finer k-mesh than the energies' moved an energy of adsorption by up to 0.01 eV (0.6%), a wider cell (where the site was the same) by 0.007 eV (0.3%), and more held layers by 0.02 eV (1.1%), where the percentages are of those energies' mean size. Its low work function can bring the program's warning of density in the vacuum, but 7.5 Å more vacuum moved the energies of HN(CH₃)₂, CH₃ and Br by at most 0.001 eV (0.1% of their binding).", "method": "Plane-wave PAW DFT. rev-vdW-DF2 made the structures and vibrations, from starts that learned potentials proposed, and r²SCAN+rVV10, optB88-vdW and RPBE are single points on those structures. optB88-vdW is close kin to rev-vdW-DF2, so their agreement shows little, and RPBE has no dispersion, so it binds large fragments too weakly. A star marks what is adsorbed. Each fragment is alone in its cell on a clean face, where a film that grows is crowded and rough. Energies are electronic, with no zero-point energy unless they say so. The slab is Sc32Si32, with its lowest 32 atoms held, in a cell of 1.16 nm² by 27.5 Å, with a dipole correction. Its k-mesh is 2×2 shifted for structures and 3×3 for energies, which are extrapolated from a Gaussian smearing of 0.2 eV. Each energy had a search for lower electronic states. rev-vdW-DF2's also tested for a magnet, and the other methods have spin only where it found one. Free molecules and solids were relaxed in rev-vdW-DF2 too, in cells and meshes of their own, and each method has one cutoff for them and the slab. Atoms count as bonded within 1.22 times the sum of their covalent radii plus 0.1 Å, and hollows of different stacking aren't told apart. Wavenumbers are with the slab held still, so by the reduced mass the stretch of a bond to one of its atoms is too low, by up to about half where that atom is much the lighter.", "search": "The learned potential PET-MAD relaxed 112 starts, which were made by bringing the free molecule down onto the face, so a form that lies behind a barrier isn't among them. It then tried 96 changes to the lowest. Another learned potential relaxed 144 more starts. DFT relaxed 5 of the proposed structures.", "known_errors": ["Against 9 binding energies of H, O and small molecules on Ru, Rh and Ir, derived from measurements, the mean absolute error was 0.33 eV (29% of the mean size) in rev-vdW-DF2, 0.49 (43%) in r²SCAN+rVV10, 0.33 (29%) in optB88-vdW and 0.29 (25%) in RPBE. In rev-vdW-DF2, all of them were too strong. RPBE's error is mostly that of NH₃ and two alkanes, which it binds too weakly or not at all. In rev-vdW-DF2, 7 differences between them of over 0.2 eV (0.61 on average) were 25% off, and 100% had the right sign. So rev-vdW-DF2 missed our pass mark (0.2 eV and 25%, with differences under 50% off and 85% right in sign). Trends between faces are barely tested. No measured case had a halogen, a precursor or a large ligand, or was on Mo or a compound.", "A random 75 early fragments were searched again, about three times as hard and from another seed. In rev-vdW-DF2 that found a state over 0.1 eV lower (3% of a mean formation energy) in 6 of them, by at most 0.8 eV. The larger ones among them had had about 50 to 65 starts on PET-MAD, where later ones have 112."], "first_starts_that_became_something_else_on_PET-MAD": {"SiCH3* + 3 I*": 73, "SiI2CH3* + I*": 30, "SiICH3* + 2 I*": 2}, "outcome": "No minimum was found in which it stays whole. In rev-vdW-DF2 the lowest of its starts relaxed to SiI2CH3* + I*.", "run_times": ["a search for a fragment's poses with the learned potential PET-MAD (72 atoms): 882 s on 16 vCPUs (AMD EPYC).", "relaxations with a learned potential, and not DFT (72 atoms): 39 s on one shared H100.", "rev-vdW-DF2 relaxation of a slab, 6 runs (64 to 72 atoms): 66 to 496 s each on 16 vCPUs (AMD EPYC, Intel Xeon).", "rev-vdW-DF2 single point on a slab, with a search for lower electronic states, 2 runs (64 atoms): 44 to 457 s each on 16 vCPUs (Intel Xeon).", "r²SCAN+rVV10 single point on a slab, with a search for lower electronic states (64 atoms): 309 s on 16 vCPUs (Intel Xeon).", "optB88-vdW single point on a slab, with a search for lower electronic states (64 atoms): 57 s on 16 vCPUs (Intel Xeon).", "RPBE single point on a slab, with a search for lower electronic states (64 atoms): 38 s on 16 vCPUs (AMD EPYC)."]}